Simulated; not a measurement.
{"formula": "Sr4MgAu", "space_group": "P2_1/m", "property": "orbital make-up of the electronic states", "method": {"name": "r²SCAN, with Löwdin's projections of the states", "program": "our DFT code", "known_error": "In our tests on 61 crystals, our DFT code and VASP agreed within 0.05 eV on a centre and 1 point on a share nine times in ten, but another choice of orbitals often changes a share by 10 to 60% of itself, and typically moves a centre by 0.1 eV, or by 0.3 for an early metal's d and 0.7 for a metal's p."}, "notes": ["Our DFT code projects the states on free atoms' orbitals, made orthogonal by Löwdin's method, and our own script averages over energy, so counts and shares are approximate.", "The values leave out spin–orbit coupling."], "caution": "Some of these results are doubtful; see the notes after them.", "structure": {"cell": {"a": 6.389, "b": 8.218, "c": 9.465, "beta": 101.62}, "sites": [["Sr", "2e", 0.1192, 0.25, 0.0556], ["Sr", "2e", 0.7838, 0.25, 0.6376], ["Sr", "4f", 0.3403, 0.5145, 0.7611], ["Mg", "2e", 0.2212, 0.25, 0.4299], ["Au", "2e", 0.6111, 0.25, 0.9603]], "relaxed_in": "r²SCAN", "starting_structure": "a calculated one from the Alexandria database"}, "values": {"filled_shells": null, "shares_at_the_fermi_level_percent": null}, "ground_state": {"method": "r²SCAN", "program": "our DFT code", "energy_above_hull_meV_per_atom": 67, "magnetic_order": "ferromagnetic", "kind_of_order_is_decided_in_this_method": false}, "notes_on_the_results": {"notes": ["A run for this analysis departs from the ground state's: a moment differs by 0.28 μB. So one of the two isn't converged, or they are in different states. For that reason its figures, which follow, don't count as the crystal's values. Filled states per atom, of the shells that this analysis covers, with their centre, and in brackets their mean energies around the 10% and the 90% mark: Au 5d, 9.9 electrons at −4.72 eV (−4.83 to −4.53). Energies are from the Fermi level, and states are counted down to −12 eV. A shell may have gaps between its marks, and a little weight in a distant band can pull either one far out.", "A run for this analysis departs from the ground state's: a moment differs by 0.28 μB. So one of the two isn't converged, or they are in different states. For that reason its figures, which follow, don't count as the crystal's values. States at the Fermi level, per eV and per atom of each element: Sr 4d 0.867 and Au 5d 0.035. So the states there are 69% Sr 4d, 1% Au 5d and 30% in other orbitals. The d shell of Sr is wide enough to take in part of its neighbours' states, so its share can be too high. All the states, of both spins, per eV and atom: 0.836 at the Fermi level. Below it they average 0.875 over 0.3 eV and 0.622 over 1.5 eV, and above it 1.012 and 0.996. Within 1.5 eV of the Fermi level, and averaged over about 0.1 eV, that density is highest (1.33) at +1.00 eV. It is lowest (0.46) at −0.80 eV.", "The remaining notes are on the crystal's structure and ground state.", "The magnetic order is undecided, since no order with opposed spins was tried. DFT often gives a metal weak moments that the real one lacks, so this one's may not be real."]}, "run_times": {"this_property": ["Our DFT code, r²SCAN single point with density of states, 8 runs (12 atoms, 616-point k-mesh for the density of states, spin-polarised): from 3.0 min (120 k-points) to 12 min (378 k-points) on 16 vCPUs (AMD EPYC), summing to 58 min.", "Of these, the runs added for the analysis of the shells (methods run: r²SCAN) used 8.2 vCPU-hours.", "Of these, the runs added for the analysis of the Fermi level (methods run: r²SCAN) used 7.4 vCPU-hours.", "A calculation may also rest on runs that weren't added for it."]}}